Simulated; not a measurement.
{"formula": "LaNi2GaSb", "space_group": "P4/nmm", "property": "plasma frequency and Fermi velocity", "method": {"name": "r²SCAN", "program": "The DFT code and BoltzTraP2 26.3.1", "known_error": "In our tests on 28 metals, its plasma frequencies missed the measured ones by 13% in the median and were mostly too high, most of all in the magnets Fe and FeSn, at 1.7 and 2.6 times the measured."}, "notes": ["BoltzTraP2 interpolated the bands from 680 irreducible k-points. The sums over the Fermi surface are at 300 K, without spin–orbit coupling. The plasma frequency is Drude's, unscreened. All electrons are taken to have one mean free path λ, which isn't calculated. Correlations that make electrons heavier are left out."], "structure": {"origin_choice": 2, "cell": {"a": 4.334, "c": 9.961}, "sites": [["La", "2c", 0.25, 0.25, 0.2538], ["Ni", "2a", 0.75, 0.25, 0], ["Ni", "2c", 0.25, 0.25, 0.6128], ["Ga", "2b", 0.75, 0.25, 0.5], ["Sb", "2c", 0.25, 0.25, 0.8654]], "relaxed_in": "r²SCAN", "starting_structure": "a calculated one from the Open Quantum Materials Database"}, "values": {"plasma_frequency_eV": 3.87, "rms_fermi_velocity_1e5_m_per_s": 4.54, "resistivity_times_mean_free_path_1e-16_ohm_m2": 15.3, "lowest_plasma_frequency_eV": 2.97, "highest_plasma_frequency_eV": 4.25, "resistivity_times_mean_free_path_along_best_axis_1e-16_ohm_m2": 12.6, "resistivity_times_mean_free_path_along_worst_axis_1e-16_ohm_m2": 27.1}, "ground_state": {"method": "r²SCAN", "program": "dft", "energy_above_hull_meV_per_atom": 100, "magnetic_order": "none"}, "notes_on_the_results": {"notes": ["The plasma frequency is 4.25 eV in the ab plane and 2.97 along c, with a root mean square of 3.87. On their own k-mesh, these sums have 0.52 states per eV and atom at the Fermi level.", "The resistivity times λ is 12.6 × 10⁻¹⁶ Ω m² in the ab plane and 27.1 along c, with a harmonic mean of 15.3."]}, "run_times": {"this_property": ["r²SCAN single point with band energies (10 atoms, 256 k-points, bands at 50 k-points): 35 s on 4 vCPUs (Intel Xeon).", "r²SCAN single point with band energies, 6 runs (10 atoms, 256 k-points): from 9 s (bands at 126 k-points) to 53 s (bands at 320 k-points) on 16 vCPUs, summing to 2.9 min.", "BoltzTraP2, band interpolation and Boltzmann transport, 4 runs (10 atoms, 8 bands): from 7 s (50 irreducible k-points) to 10 s (680 irreducible k-points) on 4 vCPUs (AMD EPYC), summing to 31 s.", "Together these used 51 vCPU-minutes."]}}